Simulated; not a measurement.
{"formula": "Ac2MgCrO6", "space_group": "P2_1/c", "property": "magnetic ordering temperature, exchange couplings and magnons", "method": {"name": "r²SCAN+U (U = 1 eV on Cr) fit to collinear orders' energies, with a classical Monte Carlo", "program": "The DFT code and UppASD 6.0.2", "known_error": "On oxides and fluorides with a U it was mostly too low, and came within a quarter of the measured ordering temperature for 7 of 9 in our first test but only 1 of 11 in a second, where it gave 0.1 to 2 times the measured one, and it was far too high for a ferromagnetic iodide."}, "notes": ["The couplings are from the energies of collinear orders, with the relaxed crystal held. 17 runs were made, in cells of up to 40 atoms. The k-meshes have 36 to 72 points.", "The Curie–Weiss temperature is much rougher than an ordering temperature, and can have the wrong sign where couplings compete.", "A coupling's neighbours are the number of such pairs that an atom of its first site has, on average.", "With the same couplings, quantum spins S would have mean-field and Curie–Weiss temperatures (S + 1)/S times as large as these classical ones.", "With a U the couplings and magnons may still be too strong. Classical spins order too low, which can hide that in the temperature.", "The values leave out spin–orbit coupling.", "The remaining notes are on the crystal's structure and ground state.", "The crystal's structure is within 0.1 Å of space group C2/m.", "r²SCAN+U can choose the wrong magnetic order, or give one to a crystal that really has none."], "caution": "Some of these results are doubtful; see the notes after them.", "values": {"curie_temperature_K": 13, "mean_field_temperature_K": 22, "curie_weiss_temperature_K": 22, "model_keeps_the_order": true, "magnon_bandwidth_meV": 18, "spin_wave_stiffness_meV_Å2": 16, "exchange_stiffness_pJ_per_m": 0.11, "mean_spins_with_what_they_induce_μB": {"Cr": 2.0}, "chief_couplings": [{"pair": "Cr–Cr", "distance_Å": 5.57, "neighbours": 4, "J_meV": 1.27}, {"pair": "Cr–Cr", "distance_Å": 5.57, "neighbours": 4, "J_meV": 1.03}, {"pair": "Cr–Cr", "distance_Å": 5.6, "neighbours": 2, "J_meV": -0.93}, {"pair": "Cr–Cr", "distance_Å": 5.62, "neighbours": 2, "J_meV": -0.77}, {"pair": "Cr–Cr", "distance_Å": 7.81, "neighbours": 2, "J_meV": -0.04}, {"pair": "Cr–Cr", "distance_Å": 7.93, "neighbours": 2, "J_meV": -0.03}]}, "structure": {"cell": {"a": 5.623, "b": 5.596, "c": 9.628, "beta": 125.75}, "sites": [["Mg", "2a", 0, 0, 0], ["Cr", "2d", 0.5, 0, 0.5], ["Ac", "4e", 0.2513, 0.0004, 0.7501], ["O", "4e", 0.222, 0.0012, 0.2598], ["O", "4e", 0.2795, 0.7393, 0.0187], ["O", "4e", 0.2758, 0.2536, 0.021]], "relaxed_in": "r²SCAN+U (U = 1 eV on Cr)", "starting_structure": "a calculated one from the Alexandria database"}, "ground_state": {"method": "r²SCAN+U", "program": "dft", "energy_above_hull_meV_per_atom": 0, "magnetic_order": "ferromagnetic"}, "notes_on_the_results": {"notes": ["They are fitted to E = −Σ J e·e over pairs of unit vectors, so a positive J favours parallel spins. There are 6 couplings, out to 7.9 Å, which take in those of longer bonds. The fit has no separate term for one bond within that reach, at 7.93 Å, so its coupling is either missing or taken in by others. The fit misses the energies by 0.04 meV per spin, where those energies span 9.2 meV per spin.", "All of one atom's couplings add up to: Cr +5.66 meV.", "In the model this order is stable against every small turn, so no spiral, canting or other order lies lower.", "Couplings that oppose this order cancel 38% of those that favour it. The Monte Carlo's figure is sensitive to errors in that share.", "The magnons are from linear spin-wave theory without anisotropy. Their stiffness is the geometric mean of three principal values that run from 5.9 to 69 meV Å².", "The remaining notes are on the crystal's structure and ground state.", "In our tests on oxides of tetravalent or pentavalent Cr, so narrow a gap in r²SCAN with a U was typically a quarter of HSE06's. So it may be several times too narrow, though the only one that we could set against measurement was too wide."]}, "run_times": {"this_property": ["r²SCAN+U single point, 17 runs (spin-polarised): from 48 s (20 atoms, 72 k-points) to 2.8 min (40 atoms, 45 k-points) on 16 vCPUs (Intel Xeon), summing to 29 min.", "UppASD, classical Heisenberg Monte Carlo temperature scan with the model's ground state and spin waves (2 spins and 16 couplings per cell, supercells of some thousands of spins): 16 s on 16 vCPUs (Intel Xeon).", "Together these used 7.8 vCPU-hours."]}}